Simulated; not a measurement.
{"formula": "CaLa3Mg2", "space_group": "P4/mmm", "property": "orbital make-up of the electronic states", "method": {"name": "r²SCAN, with Löwdin's projections of the states", "program": "our DFT code", "known_error": "In our tests on 61 crystals, our DFT code and VASP agreed within 0.05 eV on a centre and 1 point on a share nine times in ten, but another choice of orbitals often changes a share by 10 to 60% of itself, and typically moves a centre by 0.1 eV, or by 0.3 for an early metal's d and 0.7 for a metal's p."}, "notes": ["Our DFT code projects the states on free atoms' orbitals, made orthogonal by Löwdin's method, and our own script averages over energy, so counts and shares are approximate.", "A shell's centre is the mean energy of the middle 80% of its filled states, over all its element's atoms, and its marks are the means around their 10% and 90% points. Its count includes its share of the bonds, so a formally empty shell has one too.", "Energies are from the Fermi level, and states are counted down to −12 eV, or −17 for La 5d. A shell may have gaps between its marks, so its centre is a mean and needn't be a level. Weight in a distant band can pull a mark far out, and the centre too.", "Densities of states are of both spins, and are converged to about 5%, except beside narrow peaks and in dips. Those at the Fermi level are averaged over about 0.1 eV, so beside a steep edge they take in its tail.", "The rest of the states lies in shells that aren't named, such as most elements' outer s, or in no orbital, as between the atoms. Most metals' empty p shells aren't projected on, so their neighbours' counts and shares take in part of that weight.", "The empty d shell of Ca is projected on for the shares, and not for the counts.", "The d shells of Ca and La are wide enough to take in part of the neighbours' states, so their weight in the filled states and at the Fermi level can be too high.", "The f shell of La is empty in the free atom, so its count is mixed in from other states, and its weight in the filled states and at the Fermi level depends much on the projection."], "structure": {"cell": {"a": 4.017, "c": 12.827}, "sites": [["Ca", "1a", 0, 0, 0], ["La", "1d", 0.5, 0.5, 0.5], ["La", "2h", 0.5, 0.5, 0.2021], ["Mg", "2g", 0, 0, 0.3489]], "relaxed_in": "r²SCAN", "starting_structure": "a calculated one from the Alexandria database"}, "values": {"filled_shells": {"La 5d": {"electrons_per_atom": 2.7, "centre_eV": -0.92, "lower_mark_eV": -2.5, "upper_mark_eV": -0.2}, "La 4f": {"electrons_per_atom": 0.1, "centre_eV": -0.56, "lower_mark_eV": -1.6, "upper_mark_eV": -0.1}}, "states_at_the_fermi_level_per_eV_per_atom": 0.65, "mean_states_per_eV_per_atom_in_ranges_from_the_fermi_level": {"−1.5 to 0 eV": 1.03, "−0.3 to 0 eV": 1.11, "0 to 0.3 eV": 0.78, "0 to 1.5 eV": 1.35}, "shares_at_the_fermi_level_percent": {"La 5d": 76, "Ca 3d": 5, "La 4f": 5, "the rest": 14}, "states_at_the_fermi_level_per_eV_per_atom_of_its_element": {"Ca 3d": 0.21, "La 5d": 0.99, "La 4f": 0.06}}, "ground_state": {"method": "r²SCAN", "program": "our DFT code", "energy_above_hull_meV_per_atom": 26, "magnetic_order": "none"}, "notes_on_the_results": {"notes": ["Within 1.5 eV of the Fermi level the density of states, per eV and atom and averaged over about 0.1 eV, is highest (2.38) at the upper end of that range. Within 1.5 eV of the Fermi level it is lowest (0.51) at the lower end of that range."]}, "run_times": {"this_property": ["Our DFT code, r²SCAN single point with density of states, 2 runs (6 atoms, 243 k-points, 1,280-point k-mesh for the density of states): 39 to 40 s each on 4 vCPUs (AMD EPYC).", "Of these, the runs added for the analysis of the shells (methods run: r²SCAN) used 2.6 vCPU-minutes.", "Of these, the runs added for the analysis of the Fermi level (methods run: r²SCAN) used 2.7 vCPU-minutes.", "A calculation may also rest on runs that weren't added for it."]}}